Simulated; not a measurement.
{"formula": "Fr2AgFeF6", "space_group": "Fm-3m", "property": "relaxed structure and formation energy", "method": {"name": "r²SCAN+U (U = 2.5 eV on Fe)", "program": "dft", "known_error": "On oxides and halides with a U in our tests, it missed measured formation enthalpies by 0.03 eV per atom and volumes by 1% on average."}, "notes": ["DFT took every step of the relaxation. No distortion of lower symmetry was looked for, except any that an order of spins or orbitals brings, so the crystal may be unstable against one.", "The values with spin–orbit coupling rest on a further run, with no atom moved and the spins started along c. All the others leave it out.", "The hull is built from a list of measured and predicted phases of these elements, in the same method. Most of those were relaxed by a learned potential and then loosely by DFT, which in a few left the potential's cell as it was.", "The energies of the metals with a U, and of O₂, F₂ and Cl₂, each have a shift that is fitted to measured formation enthalpies.", "In our tests on fluorides of Cr and Co, the method favoured the metal's higher valence by about 0.2 eV per metal atom, which bears on the energy above the hull.", "Our list of phases has no other structure of this formula, so none was compared.", "Nearly all the compounds of Fr from which the hull is built are copies of like elements' compounds, so a missing competing phase is likelier than usual.", "Francium has no stable isotope, so this crystal is radioactive.", "Its gap is called direct or indirect in the zone of the magnetic cell, which is twice as large as the crystal's primitive cell and folds its bands.", "In our tests on five chlorides and bromides, the gap in r²SCAN with a U was up to 1.5 eV too narrow. We have tested no fluoride, whose gap may be several eV too narrow.", "r²SCAN+U can choose the wrong magnetic order, or give one to a crystal that really has none."], "values": {"formation_energy_eV_per_atom": -2.547, "energy_above_hull_meV_per_atom": 0, "band_gap_eV": 2.64, "gap_is_direct": true, "least_direct_gap_eV": 2.64, "density_g_per_cm3": 6.71, "volume_Å3_per_atom": 17.91, "magnetic_order": "antiferromagnetic", "kind_of_order_is_decided_in_this_method": true, "net_moment_μB_per_formula_unit": 0.0, "formation_energy_with_spin_orbit_eV_per_atom": -2.546, "band_gap_with_spin_orbit_eV": 2.57, "dimensions_of_bonding": 3, "is_polar": false, "nearest_neighbours_Å": {"Fe–F": 1.96, "Ag–F": 2.51, "Fr–F": 3.18}, "neighbours": {"Fr": "12 F at 3.18 Å [FrF₁₂ cuboctahedron]", "Ag": "6 F at 2.51 Å [AgF₆ octahedron]", "Fe": "6 F at 1.96 Å [FeF₆ octahedron]", "F": "1 Fe at 1.96 Å, 1 Ag at 2.51 Å (Fe–F–Ag 180°) and 4 Fr at 3.18 Å"}, "shortest_distances_of_other_pairs_Å": {"Fr–Ag": 3.87, "Fr–Fe": 3.87}, "lowest_mixture_of_other_formulas": [{"formula": "Fr2FeF5", "space_group": "Pnma", "share_of_atoms": 0.8, "formation_energy_eV_per_atom": -2.865, "structure_is_by_analogy": true}, {"formula": "AgF", "space_group": "P6_3/mmc", "share_of_atoms": 0.2, "formation_energy_eV_per_atom": -1.169, "structure_is_from": "our own calculations"}], "energy_above_that_mixture_meV_per_atom": -21}, "structure": {"cell": {"a": 8.948}, "sites": [["Fr", "8c", 0.25, 0.25, 0.25], ["Ag", "4a", 0, 0, 0], ["Fe", "4b", 0.5, 0.5, 0.5], ["F", "24e", 0.281, 0, 0]], "relaxed_in": "r²SCAN+U (U = 2.5 eV on Fe)", "before_relaxation": {"source": "a guess, made by putting other elements into another crystal's structure, with its cell estimated from like compounds, by learned potentials and a fit to DFT's volumes", "space_group": "Fm-3m", "cell": {"a": 8.918}, "sites": [["Fr", "8c", 0.25, 0.25, 0.25], ["Ag", "4a", 0, 0, 0], ["Fe", "4b", 0.5, 0.5, 0.5], ["F", "24e", 0.2778, 0, 0]]}}, "notes_on_the_results": {"notes": ["Through its 6 F, Ag shares corners with 6 Fe. Through its 6 F, Fe shares corners with 6 Ag. That count leaves out Fr.", "The formation energy is relative to bcc Fr (a calculated form, as the solid has never been made), fcc Ag, Fe's fitted energy and F₂'s fitted energy.", "The AgF in the mixture lies 20 meV per atom below a measured form, which is in space group Fm-3m (COD 9008598).", "The relaxed crystal is itself among the listed phases, one built by analogy with a form of Cs₂AgFeF₆.", "Occupations of the d shells' natural orbitals, out of 1 for each spin, with U = 2.5 eV on Fe: Fe, majority 1.00 × 3, 0.99 × 2 and minority 0.21 × 2, 0.08 × 3."]}, "run_times": {"relaxation_and_ground_state": ["r²SCAN+U single point, 7 runs: from 8 s (10 atoms, 4×4×4 k-mesh, spin-polarised, light settings) to 39 s (10 atoms, 4×4×4 k-mesh, spin-polarised) on 4 vCPUs, summing to 2.9 min.", "r²SCAN+U single point (20 atoms, 108 k-points, spin-polarised): 24 s on 16 vCPUs (AMD EPYC).", "r²SCAN+U relaxation (10 atoms, 4×4×4 k-mesh, spin-polarised, 5 steps): 54 s on 4 vCPUs (Intel Xeon).", "r²SCAN+U single point with band energies, 3 runs (20 atoms, spin-polarised): from 18 s (36 k-points, bands at 12 k-points) to 31 s (108 k-points, bands at 29 k-points) on 16 vCPUs (AMD EPYC), summing to 76 s.", "r²SCAN+U+SOC single point with band energies (20 atoms, 36 k-points, bands at 12 k-points): 94 s on 16 vCPUs (AMD EPYC).", "Together these used 67 vCPU-minutes."]}}